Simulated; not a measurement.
{"formula": "NaMnBr4", "space_group": "C2/c", "property": "altermagnetism and spin splitting", "method": {"name": "r²SCAN+U+rVV10 (U = 1.7 eV on Mn)", "program": "dft", "known_error": "Its classing of a given order agreed with a second analysis for all 137 antiferromagnets in our tests, so it is as sure as the calculated order and structure."}, "notes": ["These values belong to the calculated collinear order, which may well not be the real one, and another order would have others.", "The remaining notes are on the crystal's structure and ground state.", "In our tests on five chlorides and bromides, the gap in r²SCAN with a U was up to 1.5 eV too narrow.", "r²SCAN+U+rVV10 can choose the wrong magnetic order, or give one to a crystal that really has none."], "values": {"is_altermagnet": false, "largest_spin_moment_within_a_sphere_μB": 4.0, "best_other_order_less_best_altermagnet_meV_per_magnetic_atom": -8.7}, "structure": {"cell": {"a": 16.243, "b": 3.942, "c": 12.462, "beta": 123.3}, "sites": [["Na", "4e", 0, 0.2481, 0.25], ["Mn", "4c", 0.25, 0.25, 0], ["Br", "8f", 0.0817, 0.2507, 0.9556], ["Br", "8f", 0.202, 0.1775, 0.3291]], "relaxed_in": "r²SCAN+U+rVV10 (U = 1.7 eV on Mn)", "starting_structure": "a calculated one from the Alexandria database"}, "ground_state": {"method": "r²SCAN+U+rVV10", "program": "dft", "energy_above_hull_meV_per_atom": 60, "magnetic_order": "antiferromagnetic"}, "notes_on_the_results": {"notes": ["In the calculated order, spins are opposed in all of the Mn–Mn pairs at 3.94 Å. The real crystal's pattern can be another.", "It isn't an altermagnet, since a translation takes one spin's atoms to the other's, which makes the two spins' bands the same at every k-point. Of the orders that were searched, the best altermagnet lies 8.7 meV per Mn higher. That compares the best order of each sort on the structure and k-points of the search's rougher runs, and so leaves out what each gains by relaxing."]}}